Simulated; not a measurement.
{"title": "The residual resistivity of NiSi (MnP type) with F on sites of Si, 6.2 for each 100 of all its sites, which is 12% of its Si sites", "composition, at.%": {"Ni": 50.0, "Si": 43.8, "F": 6.2}, "the perfect crystal": "NiSi (MnP type), Pnma (62)", "series": ["The residual resistivity of NiSi (MnP type) with F on sites of Si", "The residual resistivity of NiSi (MnP type) with defects, about 6 for each 100 of all the crystal's sites", "The residual resistivity of silicides with F on sites of Si, about 6 for each 100 of all the crystal's sites"], "method": "The Kubo–Greenwood formula, summed by our own script on the levels and velocities of plane-wave PAW DFT in VASP 6.6.1, in r²SCAN, PBEsol and LDA, all on structures that PBEsol relaxed at 520 eV on 2×2×2 k-points. Each method has one self-consistent run on each cell, on 8 other inequivalent k-points, at 400 eV, with a Gaussian smearing of 0.1 eV and the PBE PAW datasets F, Si and Ni. These cells have no spin, since PBEsol, begun with parallel moments, had kept none over 0.15 μB by the end of its relaxation, though its iterations can lose weak ones. A periodic cell conducts perfectly by itself, so each one's conductivity, as a mean over directions, was summed with an added scattering rate η of 0.1 to 0.5 eV (a Lorentzian's half width), and fitted to 1/(ρ + aη) + cη. The result is the cells' mean ρ, and the extrapolation is our own. The atoms are at rest, so it leaves out phonons, as well as grain boundaries, surfaces, spin–orbit coupling and localisation beyond the cell.", "structures found by": "Three supercells of different shapes each had 96 Ni and 96 Si sites. In each, 12 random Si atoms were replaced by F. Each cell was shaken and relaxed on the learned potential PET-MAD, and PBEsol then relaxed its atoms and its cell. The disorder is frozen in, and wasn't annealed. We didn't calculate whether the crystal would hold so much, or would hold it in this form, so a real film may instead have other defects, clusters or a second phase.", "our tests": "We compared about 680 of our results with about 3 defects for each 100 sites, in PBEsol, with the dilute limit by another method and program, which they needn't match exactly. In hosts with ample carriers, about 530 defects with no spin gave a median of 0.99 times that limit, with four fifths between 0.78 and 1.22 times, and all between 0.3 and 2.5. Another 70 weak scatterers, whose limit is under 5 µΩ·cm, gave 0.8 to 2.3 times, and 34 that were run with spin 0.2 to 1.9. In semimetals and other hosts with few carriers, 46 gave 0.1 to 3.3 times. That leaves out the cases that we call unresolved and ten whose guests lay in another place, and no larger amount was compared. The functionals share these errors, so their spread is no bound on them.", "lab check": "This method narrowly passed its lab check on crystals. r²SCAN (or PBEsol, for three with moments) was off by a factor of 1.32 on average, where our limit for passing is 1.35, against the measured residual resistivities of 21 crystals with 2 to 26% of vacancies or solutes. It gave 0.6 to 1.3 times the measured value, but 3.5 times for one nitride whose perfect crystal is unstable. It put in the right order all ten pairs that differ only in amount, and whose measured values differ by over 20%. None had interstitials or exchanged atoms, and none was of NiAl, TiN, Ru, Mo, Rh or Ir.", "doubts": ["Some of these results are doubtful; see the notes after them."], "results": {"r²SCAN": {"the residual resistivity, in µΩ·cm": 153, "the same from each cell alone, µΩ·cm": [152, 158, 147], "the same from η of 0.2 to 0.6 eV, µΩ·cm": 154, "the same for the perfect crystal, which should give zero, µΩ·cm": 0.9, "states at the Fermi level, per eV and atom": 0.3, "the perfect crystal's states there": 0.26}, "PBEsol": {"the residual resistivity, in µΩ·cm": 143, "the same from each cell alone, µΩ·cm": [141, 151, 138], "the same from η of 0.2 to 0.6 eV, µΩ·cm": 145, "the same for the perfect crystal, which should give zero, µΩ·cm": 0.9, "states at the Fermi level, per eV and atom": 0.32, "the perfect crystal's states there": 0.27}, "LDA": {"the residual resistivity, in µΩ·cm": 142, "the same from each cell alone, µΩ·cm": [139, 150, 137], "the same from η of 0.2 to 0.6 eV, µΩ·cm": 143, "the same for the perfect crystal, which should give zero, µΩ·cm": 0.9, "states at the Fermi level, per eV and atom": 0.32, "the perfect crystal's states there": 0.27}}, "the methods' range, as % of their mean": 8, "the resistivity over the number of defects for each 100 of all the sites, µΩ·cm": {"r²SCAN": 24, "PBEsol": 23, "LDA": 23}, "each element's rough share of the states at the Fermi level within the atoms' spheres, in r²SCAN, %": {"Ni": 83, "Si": 14, "F": 3}, "the relaxed cells, in PBEsol": {"density, g/cm³": 6.02, "the perfect crystal's density, g/cm³": 6.09, "swelling over the perfect crystal with as many sites, % by volume (unsure by 0.5 points or more)": -0.2, "the largest principal strain of any cell against the perfect crystal, at equal volumes, % (unsure by up to 2 points)": 5.2, "rms move of the atoms from their sites, Å": 0.19, "shortest and typical distance from an atom of the first element to the nearest of the second, Å": {"F–F": [2.5, 2.67], "F–Si": [2.43, 2.86], "F–Ni": [1.91, 2.01], "Si–Si": [2.48, 2.59], "Si–Ni": [2.15, 2.27], "Ni–Ni": [2.46, 2.63]}}, "the first cell": {"vectors, Å": [[-0.002, 6.251, -11.5], [-10.5, -6.279, -5.767], [-10.483, 6.262, 5.754]], "atoms, Å": [["F", -14.82, 8.54, -8.23], ["F", -14.41, 3.8, -11.19], ["F", -11.89, 5.61, -0.2], ["F", -1.31, -0.48, -0.65], ["F", -11.93, 6.94, -2.74], ["F", -16.71, 2.47, -11.49], ["F", -6.47, 3.9, -3.36], ["F", -17.03, 0.68, -3.33], ["F", -16.52, 3.8, -9.25], ["F", -11.76, -4.26, -6.44], ["F", -11.57, 6.91, 2.69], ["F", -8.96, 2.38, -13.68], ["Si", -14.78, 0.73, -5.34], ["Si", -14.09, 2.29, -2.51], ["Si", -11.43, 2.36, -0.52], ["Si", -12.14, 0.73, -3.35], ["Si", -14.8, 0.76, 0.34], ["Si", -11.46, 8.68, -6.07], ["Si", -12.23, 7.26, -8.87], ["Si", -14.07, 5.6, -8.17], ["Si", -11.49, 5.51, -6.1], ["Si", -12.24, 4.0, -9.09], ["Si", -14.76, 3.93, -5.34], ["Si", -14.08, 5.45, -2.47], ["Si", -12.16, 3.94, -3.3], ["Si", -14.81, 3.8, 0.33], ["Si", -3.59, -0.92, -2.47], ["Si", -12.25, 3.78, 2.5], ["Si", -14.8, 7.05, -5.29], ["Si", -3.61, 2.38, -8.24], ["Si", -11.45, 8.57, -0.3], ["Si", -9.61, -2.49, -5.41], ["Si", -8.77, -0.79, -2.47], ["Si", -6.26, 5.55, -11.91], ["Si", -6.96, -2.39, -3.25], ["Si", -9.55, 0.83, -11.06], ["Si", -8.86, 2.39, -8.19], ["Si", -6.22, 2.36, -6.23], ["Si", -6.93, 0.8, -9.06], ["Si", -9.53, 0.72, -5.36], ["Si", -8.8, 2.35, -2.6], ["Si", -6.19, 2.34, -0.43], ["Si", -6.94, 0.76, -3.41], ["Si", -9.57, 0.8, 0.35], ["Si", -8.79, 8.62, -8.18], ["Si", -6.89, 7.06, -8.94], ["Si", -9.53, 3.99, -11.05], ["Si", -8.88, 5.51, -8.19], ["Si", -6.21, 5.57, -6.19], ["Si", -6.94, 3.99, -9.04], ["Si", -9.55, 3.93, -5.36], ["Si", -8.78, 5.45, -2.44], ["Si", -6.31, 5.45, -0.39], ["Si", -9.55, 3.86, 0.35], ["Si", -8.91, 5.5, 3.23], ["Si", -16.66, 5.4, -11.85], ["Si", -6.94, 3.92, 2.41], ["Si", -9.53, 7.11, -5.24], ["Si", -8.66, 8.76, -2.53], ["Si", -16.69, 2.3, -6.16], ["Si", -6.99, 7.03, -3.27], ["Si", -9.61, 7.0, 0.37], ["Si", -19.31, 2.21, -2.41], ["Si", -16.75, 2.25, -0.53], ["Si", -9.59, 10.31, -5.45], ["Si", -19.2, 5.38, -8.11], ["Si", -16.81, 5.44, -6.14], ["Si", -4.27, 0.74, -5.31], ["Si", -3.62, 2.4, -2.53], ["Si", -4.23, 0.79, 0.35], ["Si", -14.06, 2.33, -14.08], ["Si", -11.41, 2.36, -11.94], ["Si", -11.98, 0.8, -14.85], ["Si", -4.24, 3.94, -11.09], ["Si", -3.49, 5.5, -8.27], ["Si", -11.44, -0.87, -11.94], ["Si", -1.65, 3.87, -9.03], ["Si", -4.36, 3.97, -5.38], ["Si", -14.1, -0.79, -8.29], ["Si", -11.41, -0.87, -6.21], ["Si", -12.14, -2.44, -9.03], ["Si", -14.76, -2.43, -5.38], ["Si", -14.06, -0.85, -2.54], ["Si", -11.52, 5.51, -11.87], ["Si", -12.08, -2.43, -3.31], ["Si", -14.67, 0.73, -11.19], ["Si", -14.11, 2.27, -8.21], ["Si", -11.47, 2.33, -6.22], ["Si", -12.17, 0.76, -9.09], ["Si", -9.46, -5.5, -5.11], ["Si", -6.22, 2.35, -11.86], ["Si", -17.52, 7.03, -9.05], ["Si", -9.52, -2.43, -10.98], ["Si", -8.84, -0.8, -8.21], ["Si", -6.23, -0.82, -6.21], ["Si", -17.47, 3.81, -3.35], ["Ni", -15.68, 0.67, -1.77], ["Ni", -13.14, 2.32, -4.69], ["Ni", -10.55, 2.31, -4.04], ["Ni", -13.08, 0.74, -1.17], ["Ni", -15.8, 6.92, -7.42], ["Ni", -13.1, 2.29, 0.95], ["Ni", -10.5, 2.33, 1.75], ["Ni", -13.02, 7.07, -6.7], ["Ni", -15.69, 3.96, -7.42], ["Ni", -13.1, 5.77, -10.29], ["Ni", -10.57, 5.57, -9.69], ["Ni", -13.1, 3.9, -6.89], ["Ni", -15.74, 3.88, -1.85], ["Ni", -13.23, 5.46, -4.65], ["Ni", -10.49, 5.42, -3.98], ["Ni", -13.11, 3.8, -1.18], ["Ni", -5.3, 4.02, -13.19], ["Ni", -13.33, 5.28, 1.13], ["Ni", -10.57, 5.29, 1.71], ["Ni", -13.2, 9.83, -6.93], ["Ni", -5.22, 0.75, -7.56], ["Ni", -13.23, 8.63, -4.64], ["Ni", -10.41, 8.82, -4.0], ["Ni", -13.18, 7.15, -1.11], ["Ni", -10.48, 4.08, -13.19], ["Ni", -7.94, -0.91, -4.71], ["Ni", -5.33, -0.87, -4.01], ["Ni", -7.79, 3.94, -12.52], ["Ni", -10.47, 0.77, -7.56], ["Ni", -7.93, 2.39, -10.38], ["Ni", -5.33, 2.41, -9.69], ["Ni", -7.85, 0.77, -6.88], ["Ni", -10.43, 0.74, -1.84], ["Ni", -7.98, 2.33, -4.77], ["Ni", -5.3, 2.28, -4.09], ["Ni", -7.84, 0.88, -1.14], ["Ni", -10.45, 7.1, -7.48], ["Ni", -7.92, 2.27, 1.1], ["Ni", -5.3, 2.3, 1.75], ["Ni", -7.89, 6.99, -6.85], ["Ni", -10.53, 3.96, -7.54], ["Ni", -7.93, 5.59, -10.37], ["Ni", -5.26, 5.51, -9.76], ["Ni", -7.84, 3.96, -6.84], ["Ni", -10.36, 3.85, -1.88], ["Ni", -7.96, 5.51, -4.69], ["Ni", -5.27, 5.65, -4.06], ["Ni", -7.88, 3.79, -1.08], ["Ni", -10.44, 10.07, -7.6], ["Ni", -8.06, 5.46, 1.06], ["Ni", -15.75, -0.92, -4.08], ["Ni", -7.86, 10.33, -6.92], ["Ni", -10.22, 7.24, -1.84], ["Ni", -7.93, 8.69, -4.69], ["Ni", -15.74, 2.03, -9.77], ["Ni", -7.83, 7.1, -1.06], ["Ni", -20.79, 0.71, -1.49], ["Ni", -18.45, 2.16, -4.61], ["Ni", -15.74, 2.41, -4.04], ["Ni", -18.38, 0.63, -1.0], ["Ni", -10.43, 10.06, -1.7], ["Ni", -18.43, 5.35, -10.36], ["Ni", -15.82, 5.66, -9.71], ["Ni", -18.35, 3.81, -6.68], ["Ni", -5.22, 0.77, -1.86], ["Ni", -2.78, 2.49, -4.72], ["Ni", -10.53, -3.94, -9.7], ["Ni", -2.72, 0.78, -1.31], ["Ni", -5.07, 7.01, -7.6], ["Ni", -13.07, -3.95, -4.69], ["Ni", -10.28, -3.85, -3.76], ["Ni", -13.02, 0.81, -12.66], ["Ni", -5.2, 3.98, -7.58], ["Ni", -2.56, 5.51, -10.38], ["Ni", -10.42, -0.9, -15.31], ["Ni", -2.6, 3.89, -6.87], ["Ni", -5.23, 3.96, -1.71], ["Ni", -13.12, -0.89, -10.44], ["Ni", -10.53, -0.77, -9.73], ["Ni", -13.12, -2.24, -6.93], ["Ni", -15.73, 3.91, -13.41], ["Ni", -13.11, -0.87, -4.7], ["Ni", -10.5, -0.85, -3.99], ["Ni", -13.07, 3.87, -12.71], ["Ni", -15.73, 0.68, -7.54], ["Ni", -13.13, 2.32, -10.38], ["Ni", -10.56, 2.42, -9.69], ["Ni", -13.07, 0.71, -6.86], ["Ni", -10.43, 0.65, -13.19], ["Ni", -7.86, -3.84, -4.74], ["Ni", -15.89, 2.31, 1.6], ["Ni", -7.82, 0.81, -12.54], ["Ni", -10.37, -2.37, -7.59], ["Ni", -7.96, -0.77, -10.37], ["Ni", -15.82, 5.44, -3.96], ["Ni", -7.85, -2.38, -6.9]]}, "notes_on_the_results": {"doubts": ["In the relaxation up to 6 of a cell's atoms on sites moved by over 0.6 Å, so many of its defects may have changed their form, and the name says only how they began.", "A cell changed its shape by 5%, which a film's surroundings might not allow."]}, "run_times": ["relaxations with the learned potential PET-MAD, and not DFT, 4 runs (192 atoms): 35 to 894 s each on 4 vCPUs (AMD EPYC, Intel Xeon).", "PBEsol test for moments, in VASP, 4 runs (192 atoms): 892 to 2,037 s each on 32 vCPUs (AMD EPYC, Intel Xeon).", "PBEsol relaxation, in VASP, 9 runs (192 atoms): 2,546 to 8,247 s each on 32 vCPUs (AMD EPYC, Intel Xeon).", "r²SCAN single point with optical matrix elements, in VASP, 6 runs (192 atoms): 1,373 to 2,644 s each on 32 vCPUs (AMD EPYC, Intel Xeon).", "PBEsol single point with optical matrix elements, in VASP, 6 runs (192 atoms): 1,057 to 2,528 s each on 32 vCPUs (AMD EPYC, Intel Xeon).", "LDA single point with optical matrix elements, in VASP, 6 runs (192 atoms): 983 to 1,858 s each on 32 vCPUs (AMD EPYC, Intel Xeon)."]}